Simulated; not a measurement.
{"formula": "YAgSe2", "space_group": "P2_12_12_1", "property": "point defect", "of": {"defect": "Se vacancy", "site": ["Se", "4a", 0.2305, 0.5905, 0.7262]}, "method": {"name": "r²SCAN supercell at one k-point, searched from several starting structures in PBEsol, corrected for its size, and set against HSE06's band edges", "program": "VASP 6.6.1, with our DFT code for the band edges and the permittivity, and pydefect 0.10.1 for the correction", "known_error": "Seven anion vacancies' levels were 0.6 eV from measured ones on average; formation energies were 0.5 eV off for Schottky and Frenkel pairs, nearly all in halides, and a like calculation of neutral oxygen vacancies was 0.8 eV off."}, "notes": ["Only the nearest neighbours are listed, so longer bonds may be left out.", "The remaining notes are on the crystal's structure and ground state.", "A real form can lie above another if it is made at high pressure or temperature. DFT can also misrank two forms, as r²SCAN puts rutile above anatase, and hcp Co above bcc.", "r²SCAN puts Cu's and Ag's filled d levels too high, so such a compound's gap is typically 0.6 to 1.1 eV too narrow, and can close."], "caution": "Some of these results are doubtful; see the notes after them.", "values": {"host_band_gap_eV": 2.06, "stable_charges": [2, 0], "further_charges_may_be_stable": true, "transition_levels": [{"charges": "+2/0", "above_valence_band_eV": 0.7, "below_conduction_band_eV": 1.36}], "formation_energy_with_fermi_level_at_valence_band_top_eV": {"+2": 1.14, "0": 2.54}, "formation_energy_with_fermi_level_in_mid_gap_eV": 2.54, "growth_for_these_energies": {"favours_the_defect": "most", "chemical_potentials_from_elements_at_0_K_eV": {"Se": -0.41}, "in_equilibrium_with": ["elemental Ag", "solid Y₂Se₃ from the Materials Project"]}, "opposite_growth": {"chemical_potentials_from_elements_at_0_K_eV": {"Se": -0.04}, "in_equilibrium_with": ["solid Y₂Se₃ from the Materials Project", "solid AgSe₂ (structure by analogy)"], "adds_to_formation_energy_eV": 0.37}}, "structure": {"cell": {"a": 4.243, "b": 6.821, "c": 13.787}, "sites": [["Ag", "4a", 0.005, 0.2051, 0.3743], ["Y", "4a", 0.2302, 0.7055, 0.3725], ["Se", "4a", 0.2305, 0.5905, 0.7262], ["Se", "4a", 0.2349, 0.991, 0.5258]], "relaxed_in": "r²SCAN", "starting_structure": "a calculated one from the Materials Project"}, "ground_state": {"method": "r²SCAN", "program": "our DFT code", "energy_above_hull_meV_per_atom": 10, "magnetic_order": "none"}, "notes_on_the_results": {"notes": ["Charges from +2 to 0 were calculated, in a supercell of 64 atoms whose images lie 10.9 Å apart. There, at one mean-value k-point, away from Γ, VASP relaxed seven defect structures with PBEsol, and then, with r²SCAN, the best at each charge that the defect held. A relaxation stops, often at its first step in the second functional, once it is predicted to gain under 4 meV more in the first or 8 meV in the second, and that gain is counted. One that runs out of steps may have up to 50 meV left. The size correction (after Kumagai and Oba) uses a static permittivity of 14.6 to 17.3 by axis. Of two sites it is on the one that is lowest at a charge of +2, by 0.17 eV in PBEsol. Its other charges were started only there, and on another site its levels may differ.", "Aligned by the mean electrostatic potential, HSE06's valence-band top lies 0.33 eV below r²SCAN's, and its conduction-band bottom 0.16 eV above r²SCAN's, whose gap is 1.57 eV with the supercell's settings. Unless it is said below, a deep level stays put while those edges move, so its depth changes by that edge's shift.", "The level (+2/0) takes more than one electron at once, and there the charge +1 lies at most 0.70 eV higher (which is what a free hole adds to the charge of 0), so the size of any negative U isn't known.", "At a charge of +2, one Ag atom nearby moves 1.5 Å away from the site, and then has 4 Se at 2.68 to 2.71 Å and 2 Ag at 2.96 to 3.14 Å, while one other Ag atom moves 1.0 Å away from the site. At a charge of 0, one Ag atom nearby moves 1.6 Å towards the site, and then has 2 Ag at 2.72 to 3.28 Å, 2 Se at 2.98 to 3.09 Å and 3 Y at 3.15 to 3.38 Å, while one other Ag atom moves 1.4 Å towards the site.", "No run was made at a negative charge, since the search stops where PBEsol shows no level of the defect's own for more electrons, so such a state isn't ruled out.", "A separate search, for the crystal's doping limits, found this defect lower, with a formation energy at the valence-band top of 6.33 eV at a charge of −2, though perhaps on another site. So a stable charge or a level may be missing or wrong here.", "The remaining notes are on the crystal's structure and ground state.", "The crystal lies 10 meV per atom above another structure of this formula, one built by analogy with a form of YAgTe₂, in space group P-42_1m."]}, "run_times": {"this_property": ["Our DFT code, r²SCAN single point (16 atoms, 24 k-points): 18 s on 4 vCPUs (AMD EPYC).", "Our DFT code, HSE06 single point with band energies (16 atoms, 24 k-points, bands at 2 k-points): 3.4 min on 16 vCPUs (AMD EPYC).", "Our DFT code, r²SCAN single point with band energies (16 atoms, 64 k-points, bands at 4 k-points): 32 s on 4 vCPUs (AMD EPYC).", "Our DFT code, r²SCAN DFPT Γ-point phonons, permittivity and Born charges with their ground state (16 atoms, 48 k-points, further k-points of its own for the field's response): 3.0 min on 16 vCPUs (AMD EPYC).", "pydefect, finite-size charge corrections, 6 runs: 2 to 3 s each on 4 vCPUs (AMD EPYC), summing to 14 s.", "Its runs, timed or not, include those on the perfect crystal, and any on an element, but not those behind its hull of competing phases."]}}